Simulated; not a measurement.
{"formula": "Zr6RhGa", "space_group": "R-3", "property": "orbital make-up of the electronic states", "method": {"name": "r²SCAN, with Löwdin's projections of the states", "program": "our DFT code", "known_error": "In our tests on 61 crystals, our DFT code and VASP agreed within 0.05 eV on a centre and 1 point on a share nine times in ten, but another choice of orbitals often changes a share by 10 to 60% of itself, and typically moves a centre by 0.1 eV, or by 0.3 for an early metal's d and 0.7 for a metal's p."}, "notes": ["Our DFT code projects the states on free atoms' orbitals, made orthogonal by Löwdin's method, and our own script averages over energy, so counts and shares are approximate.", "A shell's centre is the mean energy of the middle 80% of its filled states, over all its element's atoms, and its marks are the means around their 10% and 90% points. Its count includes its share of the bonds, so a formally empty shell has one too.", "Energies are from the Fermi level, and states are counted down to −12 eV, or −17 for Zr 4d, Ga 4s and Ga 4p. A shell may have gaps between its marks, so its centre is a mean and needn't be a level. Weight in a distant band can pull a mark far out, and the centre too.", "Densities of states are of both spins, and are converged to about 5%, except beside narrow peaks and in dips. Those at the Fermi level are averaged over about 0.1 eV, so beside a steep edge they take in its tail.", "The rest of the states lies in shells that aren't named, such as most elements' outer s, or in no orbital, as between the atoms. Most metals' empty p shells aren't projected on, so their neighbours' counts and shares take in part of that weight."], "structure": {"cell": {"a": 7.942, "c": 8.982}, "sites": [["Zr", "18f", 0.0066, 0.2424, 0.2375], ["Rh", "3a", 0, 0, 0], ["Ga", "3b", 0, 0, 0.5]], "relaxed_in": "r²SCAN", "starting_structure": "a calculated one from the Alexandria database"}, "values": {"filled_shells": {"Zr 4d": {"electrons_per_atom": 3.1, "centre_eV": -1.51, "lower_mark_eV": -3.4, "upper_mark_eV": -0.3}, "Rh 4d": {"electrons_per_atom": 8.2, "centre_eV": -2.74, "lower_mark_eV": -3.4, "upper_mark_eV": -1.4}, "Ga 4s": {"electrons_per_atom": 1.2, "centre_eV": -6.7, "lower_mark_eV": -7.2, "upper_mark_eV": -4.4}, "Ga 4p": {"electrons_per_atom": 2.5, "centre_eV": -2.25, "lower_mark_eV": -3.8, "upper_mark_eV": -0.8}}, "states_at_the_fermi_level_per_eV_per_atom": 1.1, "mean_states_per_eV_per_atom_in_ranges_from_the_fermi_level": {"−1.5 to 0 eV": 1.11, "−0.3 to 0 eV": 1.16, "0 to 0.3 eV": 0.98, "0 to 1.5 eV": 0.97}, "shares_at_the_fermi_level_percent": {"Zr 4d": 82, "Rh 4d": 5, "Ga 4p": 2, "the rest": 11}, "states_at_the_fermi_level_per_eV_per_atom_of_its_element": {"Zr 4d": 1.19, "Rh 4d": 0.43, "Ga 4s": 0.027, "Ga 4p": 0.21}}, "ground_state": {"method": "r²SCAN", "program": "our DFT code", "energy_above_hull_meV_per_atom": 88, "magnetic_order": "none"}, "notes_on_the_results": {"notes": ["Within 1.5 eV of the Fermi level the density of states, per eV and atom and averaged over about 0.1 eV, is highest (1.57) at +1.15 eV. Within 1.5 eV of the Fermi level it is lowest (0.67) at +0.75 eV."]}, "run_times": {"this_property": ["Our DFT code, r²SCAN single point with density of states (8 atoms, 7×7×7 k-mesh, 12×12×12 k-mesh for the density of states): 32 s on 16 vCPUs (Intel Xeon)."]}}